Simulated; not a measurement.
{"film": "amorphous In–Ga oxide (In:Ga = 1:5)", "defect": "one H in an oxygen vacancy", "method": "Plane-wave PAW DFT in VASP 6.6.1, with the potentials In_d, Ga_d_GW, Zn, O and H, at 450 eV, in a periodic amorphous cell of about 72 metal atoms, made self-consistent at the one k-point (¼, ¼, ¼). Each run begins with a rough one in PBEsol, which in a charged cell gives a BRMIX warning, as it starts from neutral atoms. Every run is a single point at a structure that r²SCAN relaxed in our DFT code, in a cell that a learned potential had quenched. A defect's structure is a minimum from a search about one site. It needn't be the lowest there, nor its charge the stable one. The cell has one defect for about 100 O, and a uniform background cancels any charge. Its O are matched to the perfect film's by the least movement, which also names any vacant site, and a distance from the defect is from the nearest of that site and its H. r²SCAN and LAK are meta-GGAs, and HSE06 is a screened hybrid. A shift is a core electron's binding energy, as XPS sees it, less its element's mean in the perfect cell. An initial-state shift has no hole, and is that of the depth of r²SCAN's 1s level, for the metals too. A shift with the hole comes from the cost in total energy of taking an electron from one atom's O 1s, In 3d, Ga 2p or Zn 2p shell and out of the cell, while the valence electrons relax, without spin, and the atoms and the other core electrons are held. That cost less the 1s level's depth is set against its mean over eight O, or two atoms of that metal, drawn at random from the perfect cell, and the difference is added to the initial-state shift. A defect's cell is aligned with the perfect one on the levels of the half of the atoms that lie furthest from the defect. The atoms described are any hydroxyl's O, the nearest metal to any H on metal and, where electrons are trapped, the nearby metal or pair of metals whose spheres gain most s electrons in r²SCAN. Beside an H, those must also match the metals that hold the electrons in our DFT code. If that leaves no O or no metal, the most changed one is added, which is that within 4 Å whose 1s level the defect moves most, up or down. In, Ga and Zn count as bonded to O within 2.65, 2.35 and 2.5 Å, and to H within 2.45, 2.2 and 2.25, and H to O within 1.3.", "film's_making": "The film is modelled by 8 cubic, periodic and stoichiometric cells of 180 atoms, with no surface and no hydrogen of their own. A learned potential cooled each from a melt, at 10 K/ps from 1,900 to 700 K, at no pressure. r²SCAN relaxed the cells to zero pressure, though a cube keeps a shear stress of about 1 GPa, and aged them: it put a vacancy (neutral, and +2) or a proton at each O, or a hydride beside each metal atom, relaxed, undid that and relaxed again, and kept any form that was over 0.04 eV lower with no O–O or metal–metal bond. A wider search can still find lower ones. A sputtered or ALD film isn't made so, and its structure may differ.", "known_errors": "An initial-state shift can have the wrong sign beside a defect: in our first 450 or so defects, r²SCAN's hole added 0.4 to 1.0 eV at a hydroxyl, and took 0.3 to 1.0 eV from a metal with trapped electrons, 0.2 ± 0.1 from a hydride's metal and 0.1 ± 0.2 from an O beside a vacancy. Beside a charged defect that was alone, with no free carriers, the shifts would be roughly 0.2 eV higher for each positive charge and lower for each negative one, which can be 100% of them, and that isn't added. The few drawn atoms leave the zero of the shifts with a hole unsure by about 0.04 eV, or 8% of a shift of 0.5 eV. In five defects' cells, a cutoff of 600 eV or four k-points moved r²SCAN's shifts by at most 0.01 eV, or 2% of their mean size. Between gases, such shifts were within about 5% of those of PySCF with all electrons, though each metal had only two or three gases. No larger cell was tried, and no second code has repeated a film.", "lab_check": "Against hydroxyls' measured O 1s shifts in eight crystalline hydroxides and oxyhydroxides, r²SCAN's were 14% (0.16 eV) off on average, mostly too small, which passes our bar of 25%. LAK's and HSE06's were 12% off. In amorphous InGaZnO₄, ZnGa₂O₄ and ZnAl₂O₄, seven separations of O 1s from a metal's line, less the same in that metal's own oxide, were 92% (0.23 eV) off in r²SCAN, which misses that bar, though the sources themselves scatter by 0.1 to 0.3 eV. The shifts of metal–metal bonds in GaSe and InSe had the right sign and were 33% too small, but are too few for a test. No shift at a vacancy or a hydride was checked.", "series": "XPS shifts: single H atoms in oxygen vacancies in amorphous In–Ga oxide (In:Ga = 1:5)", "cell": {"name": "cell 1, site 114", "atoms_with_no_defect": "In12 Ga60 O108", "side_Å": 12.97, "film's_density_g/cm³": 5.5}, "charge": "+1", "hydrogen_is": "H on metal", "metals_about_the_vacant_site_in_the_perfect_film": "Ga3", "atoms_within_4_Å_of_the_defect_or_described_below,_by_their_numbers_in_this_cell,_xyz_in_Å": "the vacant site: -0.44 0.03 -0.05; H 179: 0.00 0.00 0.00; Ga 36: 0.85 -0.35 -1.29; Ga 38: -0.17 0.15 2.08; Ga 52: -1.94 0.86 -1.56; O 120: 1.32 1.21 1.62; O 104: -2.50 -0.87 -1.12; O 108: -0.84 2.27 -1.16; O 87: -0.49 -0.06 -2.64; O 146: 0.62 -2.18 -1.43; O 172: 0.02 -1.79 2.09; Ga 12: -1.21 -2.11 -1.62; O 114: -1.97 0.43 2.30; O 130: 2.55 0.00 -1.76; O 92: -3.12 1.68 -0.17; Ga 19: 1.30 2.86 0.74; O 148: 1.69 2.68 -1.07; O 142: -1.69 -3.22 -0.15; Ga 39: -0.57 -3.36 1.33; O 99: -0.33 3.48 1.27; O 147: 0.73 -0.02 3.79; In 3: -4.13 0.57 1.22; In 11: -2.03 3.64 -0.05; Ga 21: 3.10 1.78 -1.77", "atoms": [{"line": "O 1s of atom 104", "is": "the most changed O within 4 Å", "neighbours_(and_how_many_O_each_metal_has)": "Ga at 1.86 Å (4 O), Ga at 1.87 Å (5 O), Ga at 1.90 Å (4 O)", "from_the_defect_Å": 2.49, "in_the_perfect_film": "Ga at 1.85 Å (4 O), Ga at 1.86 Å (4 O), Ga at 1.91 Å (6 O)", "moved_from_there_Å": 0.24, "initial-state_shift_in_r²SCAN_eV": 0.32, "of_which_the_change_from_the_perfect_film_eV": 0.45, "shift_with_the_hole_eV": {"r²SCAN": 0.38, "LAK": 0.38, "HSE06": 0.39}}, {"line": "Ga 2p of atom 36", "is": "the nearest metal to an H on metal", "neighbours": "O at 1.80, 1.85 and 1.93 Å; H at 1.59 Å; nearest metal Ga at 2.72 Å", "from_the_defect_Å": 1.59, "in_the_perfect_film": "O at 1.79, 1.84, 1.85 and 1.90 Å; nearest metal Ga at 2.73 Å", "moved_from_there_Å": 0.07, "initial-state_shift_in_r²SCAN_eV": 0.42, "of_which_the_change_from_the_perfect_film_eV": 0.32, "shift_with_the_hole_eV": {"r²SCAN": 0.25, "LAK": 0.24, "HSE06": 0.25}}], "other_atoms_within_4_Å": {"columns": "the atom (and its neighbours), its distance from the defect in Å, its initial-state shift in r²SCAN, and the change in that from the perfect film, in eV", "rows": ["Ga 38 (4 O and 1 H, was 5 O) 2.09 0.57 0.63", "Ga 52 (5 O, was 6 O) 2.28 -0.05 0.35", "O 120 (Ga3) 2.41 0.16 0.42", "O 108 (InGa2) 2.53 -0.58 0.29", "O 87 (Ga3) 2.60 0.48 0.40", "O 146 (InGa2) 2.68 0.01 0.12", "O 172 (Ga3) 2.75 0.54 0.35", "Ga 12 (4 O) 2.76 -0.13 0.12", "O 114 (InGa2) 2.83 0.28 0.34", "O 130 (InGa2) 3.10 0.57 0.00", "O 92 (In2Ga2) 3.15 0.12 0.04", "Ga 19 (4 O) 3.23 0.00 0.14", "O 148 (Ga3) 3.35 0.01 0.00", "O 142 (Ga3) 3.48 0.07 -0.02", "Ga 39 (4 O) 3.66 -0.08 0.13", "O 99 (InGa2) 3.69 -0.32 0.03", "O 147 (Ga3) 3.86 0.05 0.31", "In 3 (5 O) 3.94 0.35 0.03", "In 11 (6 O) 3.95 -0.42 0.16", "Ga 21 (4 O) 3.99 0.08 -0.04"]}, "initial-state_shifts_in_r²SCAN_of_the_cell's_107_O": {"mean_change_from_the_perfect_film_of_the_13_within_4_Å_eV": 0.21, "greatest_eV": {"here": 0.82, "at_the_same_sites_in_the_perfect_film": 0.76}, "number_over_+0.8_eV": {"here": 1, "at_the_same_sites_in_the_perfect_film": 0}}, "rough_addition_to_the_shifts_beside_the_defect_if_it_were_alone,_with_no_background_or_free_carriers,_as_a_point_charge_in_the_film's_calculated_static_permittivity_eV": 0.22, "mean_seconds_for_one_hole_on_16_vCPUs,_with_the_last_two_starting_from_r²SCAN's_orbitals": {"the start in PBEsol": 282, "r²SCAN": 467, "LAK": 513, "HSE06": 2882}, "run_times": ["r²SCAN ground state, with core levels and field gradients, in VASP, 2 runs (180 atoms): 590 to 892 s each on 16 vCPUs (Intel Xeon).", "single points with a core hole in r²SCAN, then LAK, then HSE06, in VASP, 2 runs (180 atoms): 3,946 to 4,344 s each on 16 vCPUs (AMD EPYC).", "LAK ground state, with core levels and field gradients, in VASP (180 atoms): 892 s on 16 vCPUs (AMD EPYC).", "HSE06 ground state, with core levels and field gradients, in VASP (180 atoms): 4,532 s on 16 vCPUs (AMD EPYC)."]}